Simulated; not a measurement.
{"formula": "Cs3HSe2O8", "space_group": "C2/m", "property": "refractive index and optical absorption", "method": {"name": "r²SCAN by independent particles, moved to HSE06's gap, without excitons, local fields, phonons or spin–orbit coupling", "program": "dft", "known_error": "In our tests on 54 crystals with direct gaps over 1.2 eV, it missed the refractive index measured below the gap by 3% on average, while Abbe numbers were about a quarter too high, and absorption near the edge was often only half the measured."}, "notes": ["The onsets share the error of HSE06's gap. In our tests on 19 crystals other than halides to which it gave over 6 eV, HSE06 missed the measured gap, mostly an edge of absorption, by 0.65 eV on average, and was usually too narrow.", "The remaining notes are on the crystal's structure and ground state.", "The gap in r²SCAN is typically 20 to 30% too narrow, by our tests."], "values": {"refractive_index_at_long_wavelengths": 1.63, "electronic_permittivity": 2.64, "refractive_index_at_589_nm": 1.64, "refractive_index_at_589_nm_by_polarisation": {"nearly perpendicular to the ab plane": 1.62, "along b": 1.64, "at 4° from a": 1.66}, "birefringence_at_long_wavelengths": 0.048, "birefringence_at_589_nm": 0.05, "abbe_number": 59, "onset_of_direct_absorption_at_1_per_μm_eV": 6.78, "onset_above_band_gap_eV": 0.71, "onset_of_direct_absorption_at_10_per_μm_eV": 7.19, "direct_absorption_at_589_nm_per_μm": 0, "efficiency_of_an_ideal_solar_cell_0.5_μm_thick_by_direct_absorption_percent": 0.0}, "structure": {"cell": {"a": 10.932, "b": 6.382, "c": 8.458, "beta": 112.09}, "sites": [["Cs", "2a", 0, 0, 0], ["Cs", "4i", 0.1973, 0, 0.609], ["H", "2b", 0, 0.5, 0], ["Se", "4i", 0.4301, 0, 0.2358], ["O", "4i", 0.2893, 0, 0.2608], ["O", "4i", 0.3961, 0, 0.0214], ["O", "8j", 0.0165, 0.2875, 0.3112]], "relaxed_in": "r²SCAN", "starting_structure": "a calculated one from the Materials Project"}, "ground_state": {"method": "r²SCAN", "program": "dft", "energy_above_hull_meV_per_atom": 0, "magnetic_order": "none"}, "notes_on_the_results": {"notes": ["Every transition is moved up by 1.24 eV, which makes the least direct gap 6.08 eV, as in HSE06. That is also its band gap, to within 0.02 eV.", "The transition across r²SCAN's least direct gap, at Γ, is forbidden or nearly so: its Kane energy 2|p|²/m is under 0.01 eV. The first transition at that point whose mean Kane energy is 1 eV or more lies 0.72 eV higher.", "Direct absorption that is under 1 per μm, but can still matter in a thick piece, begins at the least direct gap of 6.08 eV.", "Some polarisation reaches 1 per μm at 6.67 eV, and at 6.89 eV all of them do, a spread of 0.22 eV. The first polarisation lies along b and the last perpendicular to the bc plane, 90° apart.", "Up to 13 eV, the mean ε₂, smoothed, has peaks of 2.9 at 8.3 eV, 2.4 at 9.5 eV, 2.1 at 10.9 eV and 3.0 at 11.7 eV."]}, "run_times": {"this_property": ["HSE06 single point with band energies (14 atoms, 18 k-points, bands at 6 k-points): 17 s on 16 vCPUs (AMD EPYC).", "r²SCAN single point with independent-particle optics, 2 runs (14 atoms, 75 k-points): 22 s (1 k-point for the optics, 32 empty bands) and 4.4 min (54 empty bands) on 4 vCPUs (AMD EPYC).", "Together these used 24 vCPU-minutes."]}}